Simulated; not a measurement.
{"formula": "CsNaMnCl6", "space_group": "P312", "property": "effective masses", "method": {"name": "r²SCAN+U+rVV10 without spin–orbit coupling or phonons, as the bare bands' conductivity masses, averaged over each edge's carriers at 300 K", "program": "The DFT code and BoltzTraP2 26.3.1"}, "notes": ["A carrier's mass is the harmonic mean over directions.", "The distance to the next band is the least at one k-point, among the states within 0.1 eV of the edge.", "A density-of-states mass is that of one band with both spins which would hold as many carriers.", "The moments are held in their order, which a real crystal may have lost at 300 K. Another order, even of nearly the same energy, can halve or double a heavy mass.", "These masses can depend strongly on the U, and with the same U two codes differed by a quarter in one of our tests. Real carriers in such a crystal may hop as small polarons, which are left out.", "Coordinates of k are in the reciprocal axes of the conventional cell.", "The remaining notes are on the crystal's structure and ground state.", "In our tests on five chlorides and bromides, the gap in r²SCAN with a U was up to 1.5 eV too narrow.", "r²SCAN+U+rVV10 can choose the wrong magnetic order, or give one to a crystal that really has none."], "caution": "Some of these results are doubtful; see the notes after them.", "structure": {"cell": {"a": 6.667, "c": 7.393}, "sites": [["Cs", "1a", 0, 0, 0], ["Na", "1d", "1/3", "2/3", 0.5], ["Mn", "1f", "2/3", "1/3", 0.5], ["Cl", "6l", 0.3917, 0.0499, 0.681]], "relaxed_in": "r²SCAN+U+rVV10 (U = 1.7 eV on Mn)", "starting_structure": "a calculated one from the Alexandria database"}, "values": {"electron_mass_mₑ": 9.6, "electron_masses_by_direction_mₑ": {"in the ab plane": 9.9, "along c": 9.1}, "electron_density_of_states_mass_mₑ": 7.1, "effective_density_of_conduction_states_at_300_K_per_cm3": 4.7e+20, "conduction_bottom_at": "near k = (0.67, −0.33, 0.06)", "distance_to_the_next_conduction_band_of_its_spin_eV": 0.01, "distance_to_the_conduction_bottom_of_the_other_spin_eV": 1.75, "hole_mass_mₑ": 26, "hole_masses_by_direction_mₑ": {"in the ab plane": 25, "along c": 30}, "hole_density_of_states_mass_mₑ": 24, "effective_density_of_valence_states_at_300_K_per_cm3": 3e+21, "valence_top_at": "M", "distance_to_the_next_valence_band_of_its_spin_eV": 0.0, "distance_to_the_valence_top_of_the_other_spin_eV": 0.01}, "ground_state": {"method": "r²SCAN+U+rVV10", "program": "dft", "energy_above_hull_meV_per_atom": 85, "magnetic_order": "ferromagnetic", "kind_of_order_is_decided_in_this_method": false}, "notes_on_the_results": {"notes": ["The remaining notes are on the crystal's structure and ground state.", "The magnetic order is undecided, since the lowest states are too close to rank with confidence."], "on_the_method": {"known_error": "We have no test on magnets or on bands as narrow as its electrons' and holes', whose masses depend strongly on the functional and the U, and whose real carriers often hop as small polarons."}}, "run_times": {"this_property": ["r²SCAN+U+rVV10 single point with band energies, 4 runs (9 atoms, 150 k-points, spin-polarised): from 18 s (bands at 34 k-points) to 77 s (bands at 320 k-points) on 16 vCPUs (Intel Xeon), summing to 3.1 min.", "r²SCAN+U+rVV10 single point with band energies (9 atoms, 150 k-points, bands at 1 k-point, spin-polarised): 26 s on 4 vCPUs (Intel Xeon).", "BoltzTraP2, band interpolation and Boltzmann transport (9 atoms, 14 bands, 150 irreducible k-points): 6 s on 4 vCPUs (AMD EPYC).", "Together these used 51 vCPU-minutes."]}}